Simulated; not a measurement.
{"material": "amorphous Si₇₅Zr₂₅ oxide", "nominal_atomic_percent": {"O": 66.67, "Si": 25.0, "Zr": 8.33}, "how_its_cells_were_made": "The learned potential PET-MAD-S 1.6 cooled 6 melts of about 100 atoms (starting temperature 4200 to 4500 K) at 92 to 99 K/ps, with its pressure corrected to DFT's, to 45% of their starting temperature, and then to 300 K in a few ps. VASP, in r²SCAN+rVV10 without spin, then relaxed each glass's atoms and volume at 0 K. Springs kept the hot anions from pairing. So fast a quench leaves more disorder than a real glass has, and the composition may really crystallise or unmix.", "cell": "Number 1 of 6. One cell's values scatter about the glass's.", "atoms_in_the_cell": {"O": 66, "Si": 25, "Zr": 8}, "structure": {"method": "A learned potential's quench, last relaxed in r²SCAN+rVV10 by our DFT code.", "cubic_cell_side_angstrom": 11.258, "positions_angstrom": {"O": [[5.11, 5.7, 6.15], [1.81, 5.15, 11.1], [7.18, 7.55, 6.98], [7.5, 1.95, 3.24], [5.33, 5.38, 3.6], [0.82, 10.47, 11.14], [0.76, 7.84, 0.87], [7.6, 6.2, 4.66], [3.81, 0.0, 4.97], [0.46, 1.72, 10.09], [3.01, 4.47, 8.77], [6.99, 7.13, 2.27], [0.33, 4.21, 9.12], [2.54, 9.23, 8.45], [3.76, 0.96, 0.76], [10.24, 8.7, 5.13], [6.34, 3.57, 5.27], [9.55, 0.63, 0.5], [4.5, 10.14, 9.96], [8.48, 2.55, 6.17], [6.05, 5.18, 9.83], [3.11, 9.65, 0.81], [11.06, 8.42, 7.66], [9.5, 6.57, 6.48], [9.41, 2.7, 9.88], [10.41, 8.66, 10.27], [0.72, 6.83, 5.93], [1.25, 8.94, 3.18], [8.23, 2.81, 0.8], [6.38, 9.86, 7.84], [11.0, 10.76, 8.81], [5.15, 1.86, 9.93], [6.29, 2.82, 7.85], [6.85, 10.12, 4.29], [7.44, 4.52, 2.46], [5.49, 8.49, 0.61], [4.83, 8.39, 5.5], [8.43, 0.81, 8.05], [5.05, 5.73, 0.91], [2.7, 3.85, 2.68], [3.96, 3.55, 11.14], [8.76, 9.25, 8.37], [10.31, 9.6, 1.56], [3.66, 7.67, 10.21], [7.73, 10.14, 1.5], [1.35, 4.47, 4.9], [1.56, 6.65, 8.97], [1.15, 10.91, 5.07], [0.85, 6.43, 3.28], [2.95, 7.02, 1.96], [7.41, 0.9, 10.33], [5.75, 2.54, 1.41], [9.46, 11.2, 3.19], [2.32, 0.34, 9.27], [6.91, 7.85, 9.63], [3.81, 3.65, 5.05], [7.67, 4.92, 7.05], [3.0, 6.57, 4.95], [3.71, 7.16, 7.56], [10.69, 2.2, 7.65], [2.37, 0.09, 2.77], [4.89, 10.49, 2.44], [1.97, 1.97, 4.49], [4.36, 0.0, 7.65], [6.56, 0.65, 6.16], [9.65, 0.41, 5.73]], "Si": [[7.93, 6.32, 6.27], [6.87, 5.82, 3.25], [7.29, 8.58, 8.25], [4.18, 8.97, 11.05], [4.7, 2.15, 0.24], [7.2, 2.96, 2.03], [9.44, 1.43, 6.98], [2.39, 0.43, 4.38], [0.0, 9.12, 0.3], [5.1, 4.57, 4.99], [1.5, 7.6, 2.31], [10.67, 7.65, 6.3], [1.47, 6.08, 4.74], [9.19, 10.79, 1.63], [10.3, 9.29, 8.77], [0.82, 0.18, 9.83], [3.51, 10.94, 1.72], [8.63, 1.73, 10.94], [1.67, 5.08, 9.5], [2.43, 3.47, 4.22], [2.81, 7.65, 8.78], [4.15, 7.03, 6.02], [3.44, 10.57, 8.78], [7.2, 3.45, 6.63], [10.87, 2.76, 9.18]], "Zr": [[6.36, 9.21, 2.5], [6.51, 0.71, 8.52], [6.38, 6.64, 11.19], [5.28, 10.35, 5.92], [4.83, 3.84, 9.21], [3.2, 5.14, 1.24], [7.91, 0.64, 4.65], [11.07, 10.02, 4.0]]}}, "density": {"method": "The volume that VASP's r²SCAN+rVV10 gave after the learned potential's quench.", "known_error": "It was 4% from the measured density (root mean square) in 45 oxide glasses and dense films.", "g_per_cm3": 2.89}, "thermal_conductivity": {"method": "Calculated by the harmonic theory of Allen and Feldman, in r²SCAN+rVV10 without spin, by our plane-wave PAW DFT code. That relaxed the cell's atoms again at its volume, to 0.003 eV/Å, and found its force constants by perturbation theory, at 500 eV and Γ. They were interpolated to 4×4×4 wavevectors, with the long-ranged forces of the Born charges. A mode's diffusivity sums its couplings to the others by the heat flux, and we gave that sum's delta function a Gaussian's standard deviation of 1.4 meV, which is four spacings of the lower half of the modes. The modes have Bose–Einstein statistics, and the structure is frozen at every temperature. Anharmonicity, the long free paths of sound waves, any electrons' heat and a film's interfaces are left out.", "known_error": "It usually reads low, and it failed its check on films. For about 55 bulk oxide glasses at room temperature, it gave a median 0.8 of the measured value, and 0.65 to 1.1 for eight in ten. About a quarter of those were measured as diffusivities, which we multiplied by our own heat capacities. For 19 oxide and nitride films the median was 0.8 too, but that range was 0.5 to 1.6, and it predicted the changes between one laboratory's films no better than assuming none. In–Zn and In–Ga–Zn oxides read 0.45 to 0.75, and no oxide of Hf or Zr could be checked. Other temperatures are nearly unchecked, and the cold values can be much lower still, as Si₃N₄'s was at 100 K.", "at_300_k_w_per_m_k": 0.77, "along_x_y_and_z_at_300_k_w_per_m_k": [0.658, 0.834, 0.819], "by_temperature_w_per_m_k": {"100 K": 0.398, "150 K": 0.542, "200 K": 0.642, "250 K": 0.715, "300 K": 0.77, "400 K": 0.848, "500 K": 0.898, "600 K": 0.93}}, "dielectric_response": {"method": "Perturbation theory in r²SCAN+rVV10 by our DFT code, on a shifted 2×2×2 mesh, with the ions' part from the harmonic modes at Γ. One soft mode can dominate that part in a cell.", "known_error": "These weren't themselves checked against measurements. In 356 oxide cells both constants were a median 2% above those of a method in VASP, whose static constant erred by about 25% against measured oxides. That one was 1.6 to 1.8 times too high for five of nine films with much La or Zr, and only 0.4 to 0.6 of the four highest measured constants, those of Nb₂O₅, SrTa₂O₆, LaLuO₃ and a bismuth borate.", "electronic_dielectric_constant": 2.6, "static_dielectric_constant": 6.25, "mean_born_charges_e": {"O": -1.8, "Si": 3.35, "Zr": 4.4}}, "run_times": ["r²SCAN+rVV10 relaxation, perturbation theory with a field and Allen–Feldman sums in our DFT code (99 atoms): 433 s on 16 vCPUs (AMD EPYC)."]}